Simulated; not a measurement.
{"formula": "ZrTa3C4", "space_group": "Pm-3m", "property": "optical response and colour of a metal", "method": {"name": "r²SCAN", "program": "dft", "known_error": "In our tests on 21 metals, its reflectance near 633 nm missed the measured one by 4 percentage points in the median, but by 19 to 28 in copper, TiN and AuAl₂, and in an earlier test by 38 in VN."}, "notes": ["The spectrum is that of independent particles, without local fields or spin–orbit coupling. The free electrons' damping isn't calculated, but taken as 0.1 eV. The transitions between bands are smeared by 0.1 eV, and their lifetimes, which would smooth peaks and dips, are left out.", "A reflectance is a flat surface's at normal incidence, and the colour is that of its mirror reflection in daylight. They and ε are means over polarisations. The film is free-standing and has that mean ε, and the sunlight is AM1.5G. The sphere is far smaller than the wavelength, and a value for a range is a mean over photon energy. The dip is the lowest clear local minimum from 390 to 750 nm, and its place is only rough.", "The lowest plasmon is taken as the first energy at which ε₁ rises through zero with an ε₂ under 2, or under 5 if that zero is sharp. The strongest peak of energy loss can lie far higher. Over 8 eV ε₁ often grazes zero, so the plasmon can be many eV wide, and another zero could have counted. Its energy hasn't been tested against measurement."], "values": {"unscreened_plasma_energy_of_free_electrons_eV": 7.29, "lowest_plasmon_eV": 22.98, "interband_onset_eV": null, "reflectance_percent": {"450 nm": 26, "550 nm": 37, "633 nm": 58, "650 nm": 62}, "permittivity_at_633_nm": {"ε1": -5.5, "ε2": 6.7}, "dip_in_reflectance": {"wavelength_nm": 460, "reflectance_percent": 26}, "interband_ε2": {"0.5 eV": 28, "0.75 eV": 11, "1 eV": 8.7, "1.25 eV": 10, "1.5 eV": 8.7, "2 eV": 5.8, "3 eV": 5.9, "5 eV": 14}, "plasmonic_quality_−ε1/ε2_at_633_nm": 0.81, "colour_CIELAB": {"L*": 69, "a*": 14, "b*": 18, "C*": 23}, "sunlight_absorbed_by_an_opaque_piece_percent": 37, "daylight_through_a_10_nm_film_percent": 55, "absorption_of_a_small_sphere_in_water_um2_per_um3": {"400 to 700 nm": 25, "700 to 1350 nm": 5.7}, "mean_interband_ε2_from_800_to_2500_nm": 11}, "structure": {"cell": {"a": 4.517}, "sites": [["Zr", "1a", 0, 0, 0], ["Ta", "3c", 0, 0.5, 0.5], ["C", "1b", 0.5, 0.5, 0.5], ["C", "3d", 0.5, 0, 0]], "relaxed_in": "r²SCAN", "starting_structure": "a calculated one from the Alexandria database"}, "ground_state": {"method": "r²SCAN", "program": "dft", "energy_above_hull_meV_per_atom": 25, "magnetic_order": "none"}, "notes_on_the_results": {"notes": ["The mean ε₁ first rises through zero at 2.32 eV, but with an ε₂ of 5.7 that is too damped to count as a plasmon. The lowest zero that is sharp, or has little loss, is the plasmon at 22.98 eV.", "Up to 8 eV, the mean ε₂ of the transitions between bands has a local peak of 17 at 4.7 eV. It is already over 1 at 0.3 eV, the lowest energy that is looked at, so no onset is given. A clear window, in which it stays under 1 just above the plasmon, is looked for only where the plasmon lies under 5 eV.", "Between 0.5 and 5 eV, a small sphere of it in water absorbs with its most prominent peak at 2.13 eV, where its cross-section for each volume is 37 μm² per μm³ and ε is −2.5 + 6.0i. The sphere's plasmon needs ε₁ near −3.5 and a small ε₂."]}, "run_times": {"this_property": ["r²SCAN single point with independent-particle optics (8 atoms, 686 k-points, 51 empty bands): 7.8 min on 4 vCPUs (AMD EPYC)."]}}